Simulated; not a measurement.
{"what": "Modifying a surface, as before an etch: O replaced by 2 F, on bare tetragonal SrTiO₃(001), SrO-ended", "coverage": "9 exchanges in the cell, which is 7.4 per nm², or 9/4 for each (1×1) cell of the unreconstructed face (a tetragonal cell, with twice the cubic one's area)", "series": "The coverage changes, through 1, 3, 6, 9 and 12 in the cell.", "method": "Plane-wave PAW DFT in our DFT code, with a smooth cutoff centred on 570 eV, a Γ-centred 2×2 mesh, a dipole correction, and Gaussian smearing of 0.02 eV, extrapolated to zero. Slabs and gases were relaxed in r²SCAN+rVV10. RPBE, rev-vdW-DF2 and HSE06 are single points on the r²SCAN+rVV10 structures and lattice, and of those only rev-vdW-DF2 has dispersion. The cell keeps the untreated lattice, so a modified layer can be strained. Energies have no zero-point, thermal or spin–orbit terms, and none is a barrier. Each slab's energy had a search for lower electronic states, spin-polarised ones included (a lighter one in HSE06). Each gas is the lowest of a few shapes, in each functional's own lowest spin, which needn't be the measured ground state.", "starting_surface": "Sr₂₄Ti₁₆O₅₆, over 121.1 Å². The slab was cut from the bulk crystal, with 5 planes, of which the lowest 2 are held. Its back is bare and relaxed. This slab is the plain cut of the crystal's low-temperature form, and leaves out any reconstruction of the real face.", "search": "Basin hopping with short anneals, on the learned potentials PET-MAD-XS and PET-MAD-S (1.6), which have no spin, tried 13,541 structures, with the added atoms on the surface, in its bonds and beneath it. From the lowest, 400 more were tried on another learned potential. The lowest structures at a neighbouring coverage (after a further search) and with other added elements were also tried here, first on a learned potential. The surface's own atoms could move, but none was added or lost beyond the exchange, which fixes only the net composition. A structure didn't count if a molecule had come off, if two like added atoms had bonded, if one lay among the held atoms, or if it stood over 6 Å above the starting top. DFT calculated 21 of them and relaxed 21, with PET-MAD-S choosing the optimiser's steps. The lowest in this cell needn't be the real surface's form, nor one that it can reach.", "known_errors": "This surface's values haven't been checked against measurements. On elemental metals, r²SCAN+rVV10 overbound 14 measured adatoms by a mean 12% of their bonds (0.41 eV), and RPBE erred by 5%. Against nine measured enthalpies of reactions among main-group gases, the bare electronic energies were off by a mean 2% (0.16 eV) in r²SCAN+rVV10, 8% in RPBE, 5% in rev-vdW-DF2 and 2% in HSE06. Against four of tungsten's fluorides, which also lack spin–orbit coupling, r²SCAN+rVV10 overbound by a mean 7% (0.9 eV). Removal energies haven't been checked against measurements, and aren't etch rates. They can jump by several eV between coverages, with how well the hole heals. Of about 1,600 whose remaining atoms another calculation also reached, a fifth were over 10% lower with the rest in its lowest known form. RPBE's removal energies can be far below the others'. In one test each on Si, TiN and HfO₂, relaxing the slabs in RPBE at its own volume raised them by 1, 5 and 19% (up to 0.65 eV), which closed under a fifth of that difference. A second search, twice as hard and from another seed, ended over 0.05 eV a cell above or below the first in 3 of 78 plain overlayers, and in 33 of 76 rebuilt layers. Those 33 differed by a median 3% of the mean reaction energy (0.04 eV), and four by over 10%. On the same structures and one k-point, VASP differed from our DFT code by a mean 0.7% in both 173 reaction energies (0.01 eV) and 100 removal energies (0.03 eV). Lower structures can still have been missed. A rebuilt layer's shift of levels depends on the structure that its search ended in, which all the methods share. In 76 such layers a second search moved it by a mean 22% (0.24 eV) in r²SCAN+rVV10, and by up to 2 eV, with a change of sign. It moved 78 plain overlayers' shifts by a mean 4%, and seven of those by 0.05 to 0.5 eV.", "lowest_structure_in_r²SCAN+rVV10": "Back bonds broken in the cell, besides those of the atoms that were exchanged: 17. Added atoms that lie beneath a neighbour: 8. Atoms other than H, N, O, S and halogens that lie over 1.2 Å from the starting places that they best match: 5 Sr (up to 2.4 Å).", "reaction_energies_eV (negative is downhill)": [{"reaction": "O(surface) + 2 HF(g) → 2 F(surface) + H₂O(g)", "mean_from_the_starting_surface": {"r²SCAN+rVV10": -2.47, "RPBE": -2.3, "rev-vdW-DF2": -2.3, "HSE06": -2.37}, "methods_on_its_sign": "they agree", "mean_from_6_to_9_in_the_cell": {"r²SCAN+rVV10": -2.07, "RPBE": -1.85, "rev-vdW-DF2": -1.88, "HSE06": -1.93}}, {"reaction": "O(surface) + F₂(g) → 2 F(surface) + 1/2 O₂(g)", "mean_from_the_starting_surface": {"r²SCAN+rVV10": -5.61, "RPBE": -5.34, "rev-vdW-DF2": -5.3, "HSE06": -5.57}, "methods_on_its_sign": "they agree"}], "taking_off_an_atom": {"about": "The energy to take one atom of the surface into the gas, alone or with ligands from within 5 Å. PET-MAD-S ranked up to 12 unlike atoms that have enough within that reach, mostly with only their own and the nearest others, and DFT relaxed what the easiest of those left behind. That had no further search, so each value is an upper bound on its reaction's energy in this cell. A lone atom was taken from a modified site. Bonds and moves are net changes, since a like atom can drop into the hole. Only these products were tried.", "from_this_surface": [{"leaves_as": "SrF₂(g)", "its_unpaired_electrons_in_r²SCAN+rVV10": 0, "energy_eV": {"r²SCAN+rVV10": 4.62, "RPBE": 3.07, "rev-vdW-DF2": 4.13, "HSE06": 3.79}, "methods_on_the_sign": "they agree", "bonds_cut": {"Sr–F": 7}, "net_bonds_gained_by_the_rest": {"Sr–F": -1}, "its_ligands": "It had 2 of its 2 ligands already.", "atoms_tried": 8, "largest_move_of_the_rest_Å": 1.37}, {"leaves_as": "TiF₄(g)", "its_unpaired_electrons_in_r²SCAN+rVV10": 0, "energy_eV": {"r²SCAN+rVV10": 5.62, "RPBE": 3.61, "rev-vdW-DF2": 4.92, "HSE06": 4.66}, "methods_on_the_sign": "they agree", "bonds_cut": {"Ti–O": 5, "Ti–F": 2, "Sr–F": 9}, "net_bonds_gained_by_the_rest": {"Sr–O": 7, "Sr–F": -2}, "its_ligands": "It had 1 of its 4 ligands, but by the net change it left 1 of those behind, and took 4 from other atoms.", "atoms_tried": 8, "largest_move_of_the_rest_Å": 1.35}]}, "the_modified_layer": {"about": "All in r²SCAN+rVV10, as means over each group. For the surface's own atoms, two numbers are the values before and after the modification. Bonds are judged by distance. A back bond joins two of the starting surface's atoms, other than H and terminal groups, and counts as broken once it's 25% longer or another atom has gone into it. ICOHP (more negative for a stronger covalent bond, and not a bond energy) and the bond order ICOBI come from our DFT code's own, still provisional projection, and compare only between bonds of the same elements. Bader's charges are left out where their basins are in doubt. Löwdin's depend on the projection, and show only trends.", "added_atoms": [{"atoms": "6 F, bonded to 3 Sr", "height_over_those_Å": 0.64, "Bader_charge_e": -0.86, "Löwdin_charge_e": -0.81, "F–Sr": {"length_Å": 2.473, "range_Å": [2.36, 2.62], "ICOHP_eV": -0.92, "ICOBI": 0.1}}, {"atoms": "5 F, bonded to 3 Sr and 1 Ti, with at least one of those over 0.6 Å above it", "height_over_those_Å": 0.02, "Bader_charge_e": -0.81, "Löwdin_charge_e": -0.66, "F–Ti": {"length_Å": 2.024, "range_Å": [1.95, 2.07], "ICOHP_eV": -3.08, "ICOBI": 0.35}, "F–Sr": {"length_Å": 2.582, "range_Å": [2.44, 2.74], "ICOHP_eV": -0.59, "ICOBI": 0.06}}, {"atoms": "3 F, bonded to 2 Sr and 1 Ti, with at least one of those over 0.6 Å above it", "height_over_those_Å": 0.13, "Bader_charge_e": -0.8, "Löwdin_charge_e": -0.63, "F–Ti": {"length_Å": 1.962, "ICOHP_eV": -3.56, "ICOBI": 0.41}, "F–Sr": {"length_Å": 2.53, "range_Å": [2.44, 2.64], "ICOHP_eV": -0.63, "ICOBI": 0.06}}, {"atoms": "3 F, bonded to 2 Sr", "height_over_those_Å": 1.08, "Bader_charge_e": -0.85, "Löwdin_charge_e": -0.81, "F–Sr": {"length_Å": 2.31, "ICOHP_eV": -1.29, "ICOBI": 0.15}}, {"atoms": "1 F, bonded to 2 Sr and 2 Ti", "height_over_those_Å": 0.73, "Bader_charge_e": -0.82, "Löwdin_charge_e": -0.62, "F–Sr": {"length_Å": 2.552, "ICOHP_eV": -0.6, "ICOBI": 0.05}, "F–Ti": {"length_Å": 2.125, "ICOHP_eV": -2.2, "ICOBI": 0.22}}], "lowest_and_highest_added_atom_over_the_starting_top_Å": [-2.19, 2.1], "mean_distance_to_the_nearest_like_added_atom_Å": {"F": 2.68}, "the_surface's_atoms": [{"atoms": "2 Sr, bonded to 1 F of the added atoms", "rise_Å": 0.07, "Bader_charge_e": [1.62, 1.63], "change_of_Löwdin_charge_e": 0.01, "back_bonds_an_atom": {"before": 8.0, "kept": 7.5, "lost_in_the_exchange": 0.5, "new": {"O": 1.5}}, "kept_back_bonds": {"to": "O", "length_Å": [2.732, 2.752], "ICOHP_eV": [-0.55, -0.51], "ICOBI": [0.063, 0.058]}}, {"atoms": "3 Sr, bonded to 5 F of the added atoms", "rise_Å": 1.26, "Bader_charge_e": [1.61, 1.72], "change_of_Löwdin_charge_e": 0.06, "back_bonds_an_atom": {"before": 6.7, "kept": 0.7, "broken": 3.0, "lost_in_the_exchange": 3.0}, "kept_back_bonds": {"to": "O", "length_Å": [2.621, 2.73], "ICOHP_eV": [-0.57, -0.54], "ICOBI": [0.074, 0.072]}}, {"atoms": "5 Sr, bonded to 6 F of the added atoms", "rise_Å": 0.81, "Bader_charge_e": [1.61, 1.72], "change_of_Löwdin_charge_e": 0.04, "back_bonds_an_atom": {"before": 6.6, "kept": 2.2, "broken": 1.6, "lost_in_the_exchange": 2.8}, "kept_back_bonds": {"to": "O", "length_Å": [2.636, 2.962], "ICOHP_eV": [-0.55, -0.34], "ICOBI": [0.071, 0.043]}}, {"atoms": "6 Ti, bonded to 1 F of the added atoms", "rise_Å": -0.09, "Bader_charge_e": [2.32, 2.34], "change_of_Löwdin_charge_e": 0.07, "back_bonds_an_atom": {"before": 6.0, "kept": 5.0, "lost_in_the_exchange": 1.0}, "kept_back_bonds": {"to": "O", "length_Å": [1.957, 1.946], "ICOHP_eV": [-4.44, -4.73], "ICOBI": [0.62, 0.713]}}, {"atoms": "2 Ti, bonded to 2 F of the added atoms", "rise_Å": -0.09, "Bader_charge_e": [2.32, 2.33], "change_of_Löwdin_charge_e": 0.08, "back_bonds_an_atom": {"before": 6.0, "kept": 4.0, "lost_in_the_exchange": 2.0}, "kept_back_bonds": {"to": "O", "length_Å": [1.96, 1.895], "ICOHP_eV": [-4.42, -5.31], "ICOBI": [0.619, 0.821]}}], "broken_back_bonds_in_the_cell": 17}, "levels_eV": {"about": "The edges are the highest filled and lowest empty levels on the mesh, from the vacuum over the top face. The whole slab's are often states of its untreated back, so the upper half's take only levels with a third or more of their weight above about the starting slab's middle, and can jump by 1 eV or more as a level crosses that share. They are a thin slab's, which may be surface states, and aren't the bulk's ionisation energy or electron affinity.", "edges": {"r²SCAN+rVV10": {"before": {"whole_slab": [-4.13, -1.73], "upper_half": [-4.13, -1.73]}, "after": {"whole_slab": [-6.5, -4.55], "upper_half": [-6.5, -3.9]}}, "HSE06": {"before": {"whole_slab": [-4.77, -1.25], "upper_half": [-4.77, -1.25]}, "after": {"whole_slab": [-7.21, -4.12], "upper_half": [-7.21, -3.46]}}}, "rise_of_the_vacuum_level_over_the_held_atoms'_potential": {"r²SCAN+rVV10": 2.87, "RPBE": 2.75, "rev-vdW-DF2": 2.72, "HSE06": 2.92}}, "other_structures": {"others_that_r²SCAN+rVV10_relaxed_to_within_0.01_to_0.2_eV_a_cell": 9, "some_with_other_sites_or_bonds (which needn't be the next lowest)": [{"r²SCAN+rVV10_energy_above_this_one_eV_a_cell": 0.13, "added_atoms": "8 F bonded to 3 Sr and 1 Ti, with at least one of those over 0.6 Å above it; 6 F bonded to 3 Sr; 3 F bonded to 2 Sr; 1 F bonded to 2 Sr and 2 Ti. Broken bonds of the surface's own: 17."}]}, "structure": {"about": "Relaxed in r²SCAN+rVV10, in Cartesian Å, and without its 40 deepest atoms.", "cell": [[11.005, 0.0, 0.0], [0.0, 11.005, 0.0], [0.0, 0.0, 27.0]], "added": ["F 9.53 9.90 11.93", "F 1.49 6.65 11.93", "F 1.87 10.02 11.59", "F 9.16 6.48 11.54", "F 0.00 2.72 11.51", "F 4.51 7.26 11.29", "F 3.93 1.11 11.28", "F 7.10 4.37 11.27", "F 6.54 9.19 11.26", "F 8.12 2.30 9.86", "F 2.92 3.19 9.85", "F 5.83 0.25 9.79", "F 5.17 5.21 9.79", "F 0.23 5.64 9.76", "F 2.46 8.22 9.76", "F 10.81 10.75 9.72", "F 8.67 8.35 9.70", "F 9.64 9.63 7.64"], "others": ["Sr 0.00 8.27 11.13", "Sr 4.18 9.63 10.92", "Sr 6.85 6.83 10.91", "Sr 1.58 1.22 10.80", "Sr 9.46 4.24 10.77", "Sr 8.22 10.69 10.21", "Sr 2.77 5.84 10.20", "Sr 5.50 2.74 9.99", "O 1.43 1.36 8.09", "O 6.89 6.83 8.09", "O 9.63 4.14 8.03", "O 4.15 9.64 8.02", "O 6.84 4.03 7.93", "O 4.22 1.43 7.92", "O 6.99 9.63 7.90", "O 4.12 6.84 7.86", "Ti 5.43 0.01 7.84", "Ti 8.11 8.15 7.83", "Ti 10.91 5.54 7.83", "Ti 8.18 2.72 7.83", "Ti 0.08 0.16 7.82", "Ti 5.40 5.53 7.81", "Ti 2.71 2.88 7.81", "Ti 2.62 8.31 7.81", "O 9.65 1.32 7.78", "O 1.41 4.13 7.75", "O 1.42 6.87 7.72", "O 9.66 6.89 7.71", "O 1.35 9.63 7.70", "O 6.92 1.36 7.69", "O 4.13 4.12 7.65", "Sr 5.44 8.28 6.02", "Sr 8.24 5.47 6.01", "Sr 8.23 11.00 6.00", "Sr 5.50 2.74 6.00", "Sr 2.76 0.02 5.99", "Sr 10.97 2.80 5.99", "Sr 10.98 8.25 5.98", "Sr 2.70 5.55 5.98", "O 5.60 5.56 5.94", "O 5.46 10.94 5.94", "O 8.17 8.20 5.94", "O 2.70 2.64 5.93", "O 8.30 2.83 5.93", "O 0.07 0.08 5.92", "O 2.83 8.29 5.91", "O 10.97 5.44 5.90"]}, "run_times": ["r²SCAN+rVV10 relaxation of the starting surface in our DFT code, with other functionals' single points (96 atoms): 449 s on 16 vCPUs (AMD EPYC).", "r²SCAN+rVV10 relaxations of a gas in our DFT code, with other functionals' single points, 6 runs (2 to 5 atoms): 143 to 1,851 s each on 8 vCPUs (AMD EPYC, Intel Xeon).", "relaxations with the treatment undone, on the learned potential PET-MAD-S (1.6): 177 s on 16 vCPUs (AMD EPYC).", "HSE06 single points in our DFT code, from r²SCAN+rVV10's states (96 atoms): 1,074 s on 32 vCPUs (Intel Xeon).", "basin hopping on the learned potentials PET-MAD-XS and PET-MAD-S (1.6), 3 runs (105 atoms): 2,112 to 3,586 s each on 16 vCPUs (AMD EPYC).", "random changes to structures, with no calculation, 2 runs: 6 to 7 s each on 4 vCPUs (Intel Xeon).", "relaxations with a learned potential, and not DFT, 4 runs (105 atoms): 3 to 26 s each on one shared H100.", "r²SCAN+rVV10 relaxations of a coverage's candidates in our DFT code, with other functionals' single points, 2 runs (105 atoms): 776 to 7,230 s each on 16 vCPUs (AMD EPYC, Intel Xeon).", "r²SCAN+rVV10 relaxations of the surfaces that products leave behind, in our DFT code, with other functionals' single points (102 atoms): 2,558 s on 16 vCPUs (Intel Xeon).", "HSE06 single points in our DFT code, from r²SCAN+rVV10's states (105 atoms): 115 s on one H100."]}